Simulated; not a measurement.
{"film": "Mo", "face": "Mo(321)", "precursor": "MoO2Br2", "co_reactants": ["H2"], "about": "A calculated cycle of thermal atomic layer deposition (ALD), in growth on one face of the film itself, so it says nothing of nucleation on another material. Its values are calculated, and use a measurement only where they say so. The precursor and the process may never have been tried, and volatility wasn't calculated. * marks an adsorbed species, (g) a gas and (s) a solid. Formulas show which atoms are joined, and no multiple bonds.", "caveat": "In rev-vdW-DF2's tests of this slab with Cl, CO and an adatom, a finer k-mesh than the energies' moved an energy of adsorption by up to 0.02 eV (0.9%), a wider cell (where the site was the same) by 0.010 eV (0.5%), and more held layers by 0.007 eV (0.4%), where the percentages are of those energies' mean size.", "series": ["Thermal ALD on Mo(321) with H2, in which the metal's precursor changes", "Thermal ALD on Mo(321) from MoO2Br2, in which the co-reactant changes", "Thermal ALD from MoO2Br2 and H2, in which the film or its face changes"], "conditions": "MoO2Br2 at 10 Pa for 2 s, then H2 at 100 Pa for 10 s, each followed by 5 s in vacuum.", "method": {"slab": "The slab was cut from the crystal at rev-vdW-DF2's lattice (a = 3.149 Å), and is 8.2 Å thick, with its lowest 45% of atoms held. It has narrow (110) terraces, between close-packed steps.", "dft": "Plane-wave PAW DFT in our DFT code. Each adsorbed fragment and each step was calculated alone on a slab about 11 to 14 Å wide. Learned potentials proposed poses and paths, and rev-vdW-DF2 gave the structures and the adsorbates' harmonic vibrations. r²SCAN+rVV10, optB88-vdW and RPBE are single points on those. optB88-vdW is close kin to rev-vdW-DF2, so their agreement shows little. RPBE has no dispersion, and can leave a molecule unbound on those structures, which acts as a false barrier to its landing, so its kinetics means little for bulky precursors.", "network": "The steps were listed by rule: the loss of each ligand, the scissions of small fragments, chosen transfers of H and of ligands, and the ways to volatile products. A step outside that list may be faster. A metal complex or silane that any of our cycles doses is taken only in the pose in which it lands, even where a step makes it on the face. Some have a form that is lower by 0.2 to about 2 eV, so such a step can be far too slow.", "rates": "Harmonic transition-state theory, on the adsorbates' own modes less a saddle's lowest, with those under 50 cm⁻¹ raised to that, and ideal gases with their full entropy. There's no tunnelling, and equivalent paths count once. Diffusion and a molecule's landing in its adsorbed state are assumed to have no barrier. An atom joins or leaves a solid, with no barrier, as a bare adatom. On a flat face a lone one usually lies well above the solid, so the last ligand may leave more easily at a real step or island. A metal atom can also do so with one of the face's O, as at a kink, and in a further run with one halogen. Either can give etching, which may or may not be real. Where DFT's layers of a compound film's own elements, or of Al or Zn, gather into islands, atoms also pass straight between those and the solids, which can speed etching as well as growth, though a step's values are a lone adatom's. Other atoms first have to leave theirs.", "simulation": "Our own mean-field rate equations, with 15 sites a nm² and nothing fitted to measurements, ran from the clean face for up to 100 cycles. Residues can go on building up for thousands, so even a growth that isn't marked as still changing may later fall, or stop. By-products never return, one with a metal, Si or B but no C or H leaves no faster than its vapour pressure in that functional allows (where it isn't also a reactant, and the calculated solids and 100 Pa of O2 can make it up; RPBE's is often many powers of ten above the others', and can give false etching), and the face keeps its structure. In a cycle, residues stay on top and block the face, and a solid that their chemical potentials favour is only noted. The precursor was also run by itself, on the steps that all its cycles on this face share, and once more with its metal's carbides, nitrides, oxides and phosphides free to grow and one atomic layer of the film within reach. Any carbon of its own can also become graphite, with no barrier, in a third such run, and in no other. In those three its own O, and its N except on a nitride, are crowded as its other fragments are. No other solid has a surface of its own, so the model can miss the growth of an oxide that ends a real window. The cycles ended sooner only where they repeated exactly, or were very slow to integrate. Any others are marked as still changing if their deposit varied by over 5% plus 0.005 atoms a nm² in the last 30, unless they swing. A swing's mean can depend on the time steps. Bare foreign adatoms that are under 1e-20 a site name no solid, unless the face also holds islands of them, or bare carbon chains.", "crowding": "A fragment's binding weakens as in DFT's layers of it, or of one with the same two or more atoms other than H, and steeply beyond the densest, which a small cell can make too sharp for a large ligand. Any other, and NH3, is raised by the layer's spreading pressure times its van der Waals footprint, and if it's volatile by at most its binding. Any attraction in DFT's layers is left out, unless single atoms gather into islands. A gas with a calculated vapour pressure counts as volatile above 1e-4 Pa, a sharp switch that can itself start or stop the growth. Only this cycle's own layers lend their curves, so another cycle on this face may crowd the same fragment differently. A molecule that may lie on top of the layer takes almost no room, so one that evaporates slowly can pile up past a layer. A metal complex's saddle is raised as its reactants are, and any other by the mean of its two sides. There are no hydrogen bonds between unlike species, so NH3 and H2O are hindered too much. In 5678 of our rev-vdW-DF2 calculations of a fragment or a saddle in a layer of another, made after this rule was chosen, the mean rise was 0.52 eV, and 0.80 eV by this rule, whose mean error was 0.50 eV (77% of the rises' mean size). 40% of those layers were of O, CO, Cl or F, and 75% on pure metals. A full layer can jam, since a step's products need their whole size in it, which can give a false lack of growth. Growth can be very sensitive to those sizes: making one residue 7% smaller cut one cycle's a hundredfold, and giving fragments that differ only in H their own sizes, in place of one, moved some onsets by over 200 K, in several functionals alike. The model also assumes that H crowds only H, that bare metal atoms crowd only each other, that a co-reactant's own O, N, halogen, Si, B, Al or Zn species crowd only each other (but for O beside a halide or oxide precursor), and that all the rest crowd each other. In DFT's layers those groups do crowd each other. The assumption stands in for a real layer's defects and for reactions on top of it, so the groups' amounts can add up to more than a real face holds. One further run has a single group."}, "checks_against_measurements": ["This model missed our pass mark against published processes (70% of each outcome right, and temperatures within 50 K, better than guessing their median and 75% in order). So did an earlier version, whose cases guided its changes. It ran at its own doses, on flat faces, and is fitted to no case, but wasn't built blind to any. Growth counted, self-limited or not, at any temperature that the paper tried, unless one foreign solid stayed favoured. The figures are rev-vdW-DF2's. Its new cases are too few for a pass. Of 6 processes that grew the metal, it grew it in 3, but all of those are just old cases with one more dose. In 6 that grew an oxide or a nitride, it grew no metal, but nothing else either. For 7 precursors, its temperatures of decomposition were a mean 219 K from the published ones (42% of the absolute temperature; +162 K with its sign), or 120 K (23%; +40 K) if their carbon can become graphite, against 85 K for guessing their median. Many of the published ones are only upper bounds, and one is disputed. On the old cases, which are no test of the changes, it grew the metal in 19 of the 24 that did (RPBE in 4, and rev-vdW-DF2 in 2 if every adsorbate crowds every other), and wrongly in 3 of the 11 that didn't. It was off by 78 K (16%; +58 K) in 18 lowest reported temperatures of growth, against 47 K for guessing, and by 267 K (50%; +255 K) in 8 of decomposition, or 126 K (24%; +37 K) with graphite, against 86 K. Temperatures outside 50 to 650 °C count as those ends, and without graphite 9 of the 15 precursors didn't decompose below 650 °C. Most of the processes that grew the metal burn the ligands of Ru, Rh or Ir, and none confirms the model's growth from a chloride, or of a silicide or an aluminide.", "Against the tabulated enthalpies of 26 whole reactions of 12 precursors (halides, carbonyls and RuO₄), for each molecule of precursor, the mean absolute error was 1.57 eV (47% of the mean size) in rev-vdW-DF2, 1.59 (47%) in r²SCAN+rVV10, 1.94 (57%) in optB88-vdW and 1.76 (52%) in RPBE. Every one was too far uphill in every method, so the methods' spread doesn't show this error. VASP repeated three of them in all but RPBE, and was a further 0.05 to 0.36 eV uphill (2% to 13% of the error). In rev-vdW-DF2, 93 differences between them of over 0.3 eV (5.1 on average) were 15% off, and 95% had the right sign. So rev-vdW-DF2 missed our pass mark (0.5 eV and 15%). For 3 that burn two precursors' ligands, the mean absolute error was 5.53 eV (8.9% of the mean size) in rev-vdW-DF2, 4.46 (7.1%) in r²SCAN+rVV10, 5.67 (9.1%) in optB88-vdW and 4.88 (7.8%) in RPBE. So rev-vdW-DF2 missed our pass mark (the same).", "Against 15 barriers of small molecules on Ru, Rh, Ir and NiAl, derived from measurements (three are those of functionals that match molecular beams, one of them RPBE), the mean absolute error was 0.41 eV (46% of the mean size) in rev-vdW-DF2, 0.50 (55%) in r²SCAN+rVV10, 0.35 (39%) in optB88-vdW and 0.16 (18%) in RPBE. On average rev-vdW-DF2 put the 7 from the gas 0.56 eV (77%) too low, the 5 splittings on the surface 0.29 eV (31%) too low and the 3 recombinations 0.28 eV (22%) too high. In rev-vdW-DF2, 29 differences between them of over 0.2 eV (0.87 on average) were 58% off, and 86% had the right sign. So rev-vdW-DF2 missed our pass mark (0.2 eV and 25%, with differences under 50% off and 85% right in sign). RPBE met it. Trends between faces are barely tested. No measured case had a halogen, a precursor or a large ligand, or was on Mo or a silicide.", "Against 9 binding energies of H, O and small molecules on Ru, Rh and Ir, derived from measurements, the mean absolute error was 0.33 eV (29% of the mean size) in rev-vdW-DF2, 0.49 (43%) in r²SCAN+rVV10, 0.33 (29%) in optB88-vdW and 0.29 (25%) in RPBE. In rev-vdW-DF2, all of them were too strong. RPBE's error is mostly that of NH₃ and two alkanes, which it binds too weakly or not at all. In rev-vdW-DF2, 7 differences between them of over 0.2 eV (0.61 on average) were 25% off, and 100% had the right sign. So rev-vdW-DF2 missed our pass mark (0.2 eV and 25%, with differences under 50% off and 85% right in sign). Trends between faces are barely tested. No measured case had a halogen, a precursor or a large ligand, or was on Mo or a compound."], "this_network": {"fragments": 26, "steps": {"with a saddle": 27, "with no saddle on their lowest proposed path": 7, "with an estimated top": 5, "dropped, since a fragment of theirs falls apart by itself": 2, "left out for want of a value": 1}, "layers": 4, "left_out": ["H2* + Br* → HBr* + H*"]}, "how_steps_are_given": "Each functional's list is the reaction energy and the barrier (electronic, in eV), and log10 of the rate constant per second at 200, 300 and 400 °C. All are for the bare face, and count from reactants that lie apart, so crowding changes them. A rate is the constant times each reactant's coverage, and a landing's is for one site at its dose's pressure. The bonds and the prefactor are rev-vdW-DF2's, and the prefactor goes with the electronic barrier at 300 °C. The lists of fastest steps rank only scissions, chosen transfers and desorption, and not additions or most other reverse steps, which may be faster.", "cycle": {"simulation": "rev-vdW-DF2's at 525 °C", "outcome": "self-limited growth, with solid MoO2 favoured", "its last cycle's balance for each Mo atom, to two figures, without traces but with side reactions, which an endless supply of gas can make huge": "3.2 MoO2Br2(g) + 4.2 H2(g) → Mo(s) + 1.9 MoOBr3(g) + 0.24 MoOBr2(g) + 0.067 MoO2Br(g) + 4.2 H2O(g) + 0.088 Br(g)", "doubt": "For its gases to leave at 525 °C, the model's crowding has to weaken their binding: MoOBr3's by at least 3.6 eV and MoOBr2's by at least 3.2 eV. On a real face they may stay, or react in another way.", "route": "One closed route along that cycle's net flows, for one unit of Mo. Others run beside it, so its net reaction needn't be the balance.", "net": {"reaction": "3 MoO2Br2(g) + 4 H2(g) → Mo(s) + 2 MoOBr3(g) + 4 H2O(g)", "electronic energy, and free energy at 200, 300 and 400 °C with each gas at 1 bar, in eV": {"rev-vdW-DF2": [0.52, 1.36, 1.38, 1.41], "r²SCAN+rVV10": [-0.14, 0.7, 0.72, 0.75], "optB88-vdW": [0.86, 1.7, 1.72, 1.75], "RPBE": [0.8, 1.63, 1.66, 1.69]}, "agreement": "The functionals agree on the sign at 300 °C, where they differ by up to 1.00 eV, or 73% of its mean size.", "by_other_methods": {"about": "Enthalpy at 298 K, partly from measurement. The gases and the solid's free atoms are in each method, in Gaussians, with rev-vdW-DF2's vibrations. The atoms condense by their elements' measured enthalpies of sublimation (CRC Handbook, 2000), and a compound forms from its elements in rev-vdW-DF2. It has no spin–orbit coupling, whose lowering of a heavy atom would put deposition further downhill. No rate or simulation uses it. Against the tabulated enthalpies of 12 reductions of gaseous halides and oxides by H₂, the mean absolute error was 0.46 eV (20% of the mean size) in ωB97M-V, 0.55 (23%) in ωB97M(2) and 0.35 (15%) in CCSD(T). So ωB97M-V missed our pass mark (0.5 eV and 15%). On the 26 reactions by which the slabs' methods were checked, the mean absolute error was 0.72 eV (21% of the mean size) in ωB97M-V, 0.85 (25%) in ωB97M(2) and 0.32 (9.4%) in CCSD(T). On the 3 that burn ligands, the mean absolute error was 1.68 eV (2.7% of the mean size) in ωB97M-V, 1.68 (2.7%) in ωB97M(2) and 0.32 (2.1%) in CCSD(T) (on the 1 that gave a value). No scored case had Rh or Ir.", "enthalpy_at_25_°C_eV": {"CCSD(T)": -0.8, "ωB97M-V": -1.96, "ωB97M(2)": -0.17}}}, "doses": [{"dose": "MoO2Br2", "sum": "3 MoO2Br2(g) → Mo(s) + 2 MoOBr3(g) + 4 O*", "steps": [{"step": "MoO2Br2(g) → MoO2Br2*", "times": "3", "rev-vdW-DF2": [-6.47, 0.0, 3.7, 3.6, 3.6], "r²SCAN+rVV10": [-7.16, 0.0, 3.7, 3.6, 3.6], "optB88-vdW": [-6.38, 0.0, 3.7, 3.6, 3.6], "RPBE": [-4.41, 0.0, 3.7, 3.6, 3.6]}, {"step": "MoO2Br2* → MoOBr2* + O*", "times": "2", "note": "In DFT further bonds parted beyond its top.", "rev-vdW-DF2": [-0.25, 0.21, 10.7, 11.1, 11.4], "r²SCAN+rVV10": [-0.3, 0.19, 11.0, 11.3, 11.6], "optB88-vdW": [-0.26, 0.22, 10.6, 11.0, 11.3], "RPBE": [-0.27, 0.22, 10.6, 11.0, 11.3], "bonds_at_the_saddle": "Mo–O 2.43 Å", "log10_prefactor": 13.0}, {"step": "MoO2Br2* → MoO2Br* + Br*, with no saddle by assumption", "note": "Many starts of MoO2Br2* fell apart as they relaxed on the learned potential PET-MAD, so the simulation lets it split and rejoin with no saddle, beside any path that has one. DFT didn't test that.", "reaction_energy_eV": {"rev-vdW-DF2": -0.6, "r²SCAN+rVV10": -0.59, "optB88-vdW": -0.62, "RPBE": -0.68}}, {"step": "MoO2Br* → MoO2* + Br*", "rev-vdW-DF2": [-0.84, 0.08, 11.6, 11.8, 11.9], "r²SCAN+rVV10": [-0.95, 0.01, 12.3, 12.4, 12.4], "optB88-vdW": [-0.84, 0.11, 11.3, 11.5, 11.7], "RPBE": [-1.03, 0.1, 11.5, 11.6, 11.8], "bonds_at_the_saddle": "Mo–Br 3.00 Å", "log10_prefactor": 12.5}, {"step": "MoOBr2* + Br* → MoOBr3*", "times": "2", "note": "Its lowest proposed path had no saddle. Any further barrier is the height of a pose on that path over the lowest one.", "rev-vdW-DF2": [0.57, 0.57, 6.9, 8.1, 8.9], "r²SCAN+rVV10": [0.61, 0.61, 6.4, 7.7, 8.6], "optB88-vdW": [0.6, 0.6, 6.6, 7.8, 8.7], "RPBE": [0.71, 0.71, 5.4, 6.8, 7.8], "log10_prefactor": 13.1}, {"step": "MoOBr3* → MoOBr3(g)", "times": "2", "rev-vdW-DF2": [6.83, 6.83, -52.8, -40.3, -31.5], "r²SCAN+rVV10": [7.38, 7.38, -58.7, -45.2, -35.7], "optB88-vdW": [6.71, 6.71, -51.6, -39.3, -30.7], "RPBE": [4.7, 4.7, -30.2, -21.6, -15.6], "log10_prefactor": 19.7}, {"step": "MoO2* → MoO* + O*", "rev-vdW-DF2": [0.12, 0.96, 3.1, 4.9, 6.2], "r²SCAN+rVV10": [0.07, 0.96, 3.2, 4.9, 6.2], "optB88-vdW": [0.12, 0.91, 3.6, 5.3, 6.5], "RPBE": [0.03, 0.9, 3.7, 5.4, 6.6], "bonds_at_the_saddle": "Mo–O 2.34 Å", "log10_prefactor": 13.3}, {"step": "MoO* → Mo(s) + O*, as at a kink, with no saddle by assumption", "reaction_energy_eV": {"rev-vdW-DF2": -0.34, "r²SCAN+rVV10": -0.37, "optB88-vdW": -0.3, "RPBE": -0.28}}]}, {"dose": "H2", "sum": "4 H2(g) + 4 O* → 4 H2O(g)", "steps": [{"step": "H2(g) → H2*", "times": "4", "rev-vdW-DF2": [-0.44, 0.0, 5.8, 5.7, 5.7], "r²SCAN+rVV10": [-0.57, 0.0, 5.8, 5.7, 5.7], "optB88-vdW": [-0.41, 0.0, 5.8, 5.7, 5.7], "RPBE": [-0.27, 0.0, 5.8, 5.7, 5.7]}, {"step": "H2* → 2 H*", "times": "4", "rev-vdW-DF2": [-1.09, 0.04, 13.0, 13.1, 13.1], "r²SCAN+rVV10": [-1.22, 0.01, 13.0, 13.1, 13.1], "optB88-vdW": [-1.1, 0.05, 13.0, 13.1, 13.1], "RPBE": [-1.1, 0.03, 13.0, 13.1, 13.1], "bonds_at_the_saddle": "H–H 1.11 Å", "log10_prefactor": 13.4}, {"step": "H* + O* → OH*", "times": "8", "rev-vdW-DF2": [0.78, 1.6, -3.4, -0.5, 1.6], "r²SCAN+rVV10": [0.85, 1.74, -5.0, -1.8, 0.5], "optB88-vdW": [0.78, 1.66, -4.1, -1.1, 1.1], "RPBE": [0.66, 1.68, -4.3, -1.2, 1.0], "bonds_at_the_saddle": "O–H 1.29 Å", "log10_prefactor": 13.6}, {"step": "2 OH* → H2O* + O*", "times": "4", "note": "Its lowest proposed path had no saddle. Any further barrier is the height of a pose on that path over the lowest one.", "rev-vdW-DF2": [0.94, 0.94, 3.2, 4.7, 5.8], "r²SCAN+rVV10": [1.05, 1.05, 2.0, 3.7, 4.9], "optB88-vdW": [0.99, 0.99, 2.7, 4.3, 5.4], "RPBE": [1.0, 1.23, -0.4, 1.7, 3.2], "log10_prefactor": 13.0}, {"step": "H2O* → H2O(g)", "times": "4", "rev-vdW-DF2": [0.85, 0.85, 6.8, 8.2, 9.1], "r²SCAN+rVV10": [0.98, 0.98, 5.4, 7.1, 8.2], "optB88-vdW": [0.85, 0.85, 6.8, 8.2, 9.2], "RPBE": [0.47, 0.47, 10.8, 11.5, 12.0], "log10_prefactor": 15.7}]}]}, "competing_reactions": {"fastest_steps_of_each_reactant_and_ligand": {"MoO2Br2*": [{"step": "MoO2Br2* → MoO2Br* + Br*, with no saddle by assumption", "values": "as above"}, {"step": "MoO2Br2* → MoO2Br* + Br*", "note": "Its top isn't a converged saddle, but is held where a learned potential's was.", "rev-vdW-DF2": [-0.6, 0.14, 11.1, 11.3, 11.5], "r²SCAN+rVV10": [-0.59, 0.14, 11.1, 11.3, 11.5], "optB88-vdW": [-0.62, 0.13, 11.1, 11.4, 11.6], "RPBE": [-0.68, 0.18, 10.7, 11.0, 11.2], "log10_prefactor": 12.5}, {"step": "MoO2Br2* → MoOBr2* + O*", "values": "as above"}, {"step": "MoO2Br2* → MoO2Br2(g)", "rev-vdW-DF2": [6.47, 6.47, -50.0, -38.1, -29.8], "r²SCAN+rVV10": [7.16, 7.16, -57.3, -44.2, -35.0], "optB88-vdW": [6.38, 6.38, -49.1, -37.4, -29.2], "RPBE": [4.41, 4.41, -28.1, -20.1, -14.4], "log10_prefactor": 18.7}], "H2*": [{"step": "H2* → 2 H*", "values": "as above"}, {"step": "H2* → H2(g)", "rev-vdW-DF2": [0.44, 0.44, 10.3, 11.0, 11.5], "r²SCAN+rVV10": [0.57, 0.57, 8.9, 9.9, 10.5], "optB88-vdW": [0.41, 0.41, 10.6, 11.3, 11.8], "RPBE": [0.27, 0.27, 12.1, 12.5, 12.8], "log10_prefactor": 14.9}, {"step": "H2* + O* → OH* + H*", "rev-vdW-DF2": [-0.31, 0.92, 3.4, 5.0, 6.2], "r²SCAN+rVV10": [-0.37, 0.96, 3.0, 4.7, 5.9], "optB88-vdW": [-0.32, 0.94, 3.2, 4.9, 6.1], "RPBE": [-0.44, 0.8, 4.7, 6.1, 7.1], "bonds_at_the_saddle": "H–H 1.08 Å, H–O 1.27 Å", "log10_prefactor": 13.1}]}, "the_precursor_alone": {"about": "One dose and purge of the precursor on the clean face at 400 °C, in rev-vdW-DF2's simulation.", "gases_given_off_less_taken_up_per_nm2": {"MoO2Br2(g)": -11, "MoOBr3(g)": 6.1, "MoBr4(g)": 0.78}, "left_on_each_nm2": {"O*": 15}, "doubt": "For its gases to leave at 400 °C, the model's crowding has to weaken their binding: MoOBr3's by at least 4.1 eV and MoBr4's by at least 4.0 eV. On a real face they may stay, or react in another way.", "one_of_its_routes": "MoO2Br2(g) → 1/3 Mo(s) + 2/3 MoOBr3(g) + 4/3 O*", "steps": [{"step": "MoO2Br2(g) → MoO2Br2*", "values": "as above"}, {"step": "MoO2Br2* → MoOBr2* + O*", "times": "2/3", "values": "as above"}, {"step": "MoO2Br2* → MoO2Br* + Br*, with no saddle by assumption", "times": "1/3", "values": "as above"}, {"step": "MoO2Br* → MoO2* + Br*", "times": "1/3", "values": "as above"}, {"step": "MoOBr2* + Br* → MoOBr3*", "times": "2/3", "values": "as above"}, {"step": "MoOBr3* → MoOBr3(g)", "times": "2/3", "values": "as above"}, {"step": "MoO2* → MoO* + O*", "times": "1/3", "values": "as above"}, {"step": "MoO* → Mo(s) + O*, as at a kink, with no saddle by assumption", "times": "1/3", "values": "as above"}]}, "by_thermodynamics": {"about": "Each reactant's most favourable overall reaction by itself or with the film, whatever its rate, among the calculated solids and this network's gases, by rev-vdW-DF2's free energy at 300 °C.", "MoO2Br2": {"reaction": "Mo(s) + MoO2Br2(g) → MoBr2(s) + MoO2(s)", "electronic energy, and free energy at 200, 300 and 400 °C with each gas at 1 bar, in eV": {"rev-vdW-DF2": [-2.51, -1.32, -1.08, -0.85], "r²SCAN+rVV10": [-2.97, -1.77, -1.53, -1.3], "optB88-vdW": [-2.78, -1.59, -1.35, -1.12], "RPBE": [-0.66, 0.54, 0.78, 1.01]}, "agreement": "The functionals disagree on the sign at 300 °C, where they differ by up to 2.31 eV, or 195% of its mean size."}, "H2": "none"}, "decomposition_in_the_gas": {"method": "Single points in Gaussian bases in our DFT code, on PBE0-D3(BJ) structures, for the single steps that a search with the learned potential OrbMol-v2 found likeliest. Saddles have transition-state theory's rates, and bonds that break without one a ceiling, from rejoining at every collision. The rates are for 10 Pa of the vapour in 100 Pa of N2, and are forward ones alone, so less is lost where the products rejoin. Surfaces, chains and routes of several steps aren't counted, and can be far faster. Against 5 measured rates of silanes' and aluminium alkyls' eliminations at high pressure, the rates were off by a mean factor of 18.1 in ωB97M-V, 19.8 in PBE0-D3(BJ) and 86.0 in r²SCAN-D4. As free-energy barriers, in ωB97M-V, 8 differences between them of over 0.2 eV (0.68 on average) were 29% off, and 100% had the right sign. So ωB97M-V missed our pass mark (tenfold, with differences under 50% off and 85% right in sign). No transition metal's rate was checked, nor the slowing at low pressure. These rates aren't in the simulation.", "MoO2Br2": {"fastest_at_400_°C": "MoO2Br2 → MoO2Br + Br", "log10 of a ceiling on the calculated channels' forward rate per second at 200, 300 and 400 °C": {"ωB97M-V": [-20.3, -14.4, -10.3], "PBE0-D3(BJ)": [-22.4, -16.1, -11.7], "r²SCAN-D4": [-24.1, -17.5, -12.9], "ωB97M(2)": [-22.9, -16.5, -12.0], "CCSD(T)": [-22.0, -15.8, -11.5]}}, "H2": {"fastest_at_400_°C": "H2 → 2 H", "log10 of a ceiling on the calculated channels' forward rate per second at 200, 300 and 400 °C": {"ωB97M-V": [-39.8, -31.6, -25.8], "PBE0-D3(BJ)": [-38.0, -30.1, -24.5], "r²SCAN-D4": [-39.4, -31.3, -25.6], "ωB97M(2)": [-39.8, -31.6, -25.8], "CCSD(T)": [-40.2, -31.9, -26.1]}}}}, "simulated_growth": {"about": "Simulated every 25 °C. Growth is the metal's atoms a nm² in the last cycle, and counts from 0.15. It's unlimited, as in chemical vapour deposition, if it's over 30 or if a dose of the precursor by itself still deposits over a quarter as much after 200 to 1,900 s of it, on the shared steps, which lack any traps or routes that this cycle's add. That deposit may then still be changing, by tenfold or more. What one reactant deposits otherwise is named at about that share, and etching is a net loss of the metal. Such rates assume an endless supply of gas. Self-limited growth needn't be saturated, since the cycle may clear the residues that stop a reactant by itself. A window is where growth is self-limited, the metal's share of the deposit is within 9 at.% of the film's, the precursor doesn't go on depositing with its residues, and no foreign solid is named. One is named only if it's favoured at the end of every dose (in unlimited growth, of the precursor's), among the elements and the incomplete set of compounds, nearly all binary, that were calculated. The face also has to hold over one atom a nm² of each of its foreign elements, even if only in whole ligands, so a solid may be favoured within a window too. Of several, the one that gains most for each of its atoms is named, though another may be more stable. All four functionals put every checked deposition from a halide, a carbonyl or RuO4 too far uphill, by about half of its enthalpy's mean size, so a lack of growth, or etching, may be false even where they agree.", "doubt": "In the model all sites are alike, and each fragment and top has the best place that was found, so on this face every site can act as the step's edge, and the terraces have no paths of their own. MoOBr2 leaves as fast as its vapour pressure in the model allows at 375 °C in r²SCAN+rVV10. That rate is an upper bound, and the pressure can be several powers of ten off, so any etching, onset or end of growth there is unsure. Near or below the simulated amounts of O*, DFT's layers rebuild the face or react, so their saturation is unsure, and a real face may go on reacting.", "rev-vdW-DF2": {"outcomes": {"50 °C": "no growth of Mo, with solid MoBr2 favoured", "75 to 500 °C": "no growth of Mo, with solid MoO2 favoured", "525 to 575 °C": "self-limited growth, with solid MoO2 favoured", "600 to 650 °C": "self-limited growth"}, "°C": [100, 150, 200, 250, 300, 350, 400], "Mo in a cycle": [0, 0, 0.0074, 0, 0, 0.0067, 0.032], "Mo from the precursor alone": [0, 0, 0.011, 0.018, 0, 0, 0], "at_400_°C_where_the_cycles_give_no_growth": {"left_on_each_nm2": {"O*": 15}, "most_limiting_step": "2 OH* → H2O* + O*, in the dose and purge of H2. Its barrier on the bare face is 0.94 eV. Made ten times faster both ways, it raises the growth a few cycles later from 0.032 to 0.18, the most of 8 tried that pile up no residue. Over the last 20 of 200 more cycles the mean growth is 0.18 with that haste, and 0.032 without."}}, "r²SCAN+rVV10": {"outcomes": {"50 to 100 °C": "no growth of Mo, with solid MoBr2 favoured", "125 to 500 °C": "no growth of Mo, with solid MoO2 favoured", "525 to 625 °C": "self-limited growth, with solid MoO2 favoured", "650 °C": "self-limited growth"}, "°C": [100, 150, 200, 250, 300, 350, 400], "Mo in a cycle": [0, 0, 0.0072, 0, 0, 0.0059, 0], "Mo from the precursor alone": [0, 0, 0.01, 0.029, 0.0095, 0, 0], "at_400_°C_where_the_cycles_give_no_growth": {"left_on_each_nm2": {"O*": 16}, "most_limiting_step": "2 OH* → H2O* + O*, in the dose and purge of H2. Its barrier on the bare face is 1.05 eV. Made ten times faster both ways, it raises the growth a few cycles later from 0.00091 to 0.16, the most of 7 tried that pile up no residue. Over the last 20 of 200 more cycles the mean growth is 0.16 with that haste, and 0.00091 without."}}, "optB88-vdW": {"outcomes": {"50 °C": "no growth of Mo, with solid MoBr2 favoured", "75 to 600 °C": "no growth of Mo, with solid MoO2 favoured", "625 °C": "no growth of Mo", "650 °C": "etching"}, "°C": [100, 150, 200, 250, 300, 350, 400], "Mo in a cycle": [0, 0, 0.0068, 0, 0, 0, 0.0073], "Mo from the precursor alone": [0, 0, 0.011, 0.023, 0, 0, 0], "at_400_°C_where_the_cycles_give_no_growth": {"left_on_each_nm2": {"O*": 15}, "most_limiting_step": "2 OH* → H2O* + O*, in the dose and purge of H2. Its barrier on the bare face is 0.99 eV. Made ten times faster both ways, it raises the growth a few cycles later from 0.0073 to 0.067, the most of 4 tried that pile up no residue. Over the last 20 of 200 more cycles the mean growth is 0.067 with that haste, and 0.0073 without."}}, "RPBE": {"outcomes": {"50 to 125 °C": "no growth of Mo", "150 °C": "no growth of Mo, with solid MoO2 favoured", "175 to 450 °C": "no growth of Mo", "475 to 650 °C": "etching"}, "°C": [100, 150, 200, 250, 300, 350, 400], "Mo in a cycle": [0, 0, 0, 0, 0, 0, -0.025], "Mo from the precursor alone": [-0.0067, 0, 0, 0, 0, 0, -0.025], "at_400_°C_where_the_cycles_give_no_growth": {"left_on_each_nm2": {"MoO3*": 3.4, "O*": 2.4}}}, "rev-vdW-DF2, if every adsorbate crowds every other": {"50 °C": "no growth of Mo, with solid MoBr2 favoured", "75 to 500 °C": "no growth of Mo, with solid MoO2 favoured", "525 to 575 °C": "self-limited growth, with solid MoO2 favoured", "600 to 650 °C": "self-limited growth"}, "rev-vdW-DF2, if a metal atom can join or leave the film with one halogen, as at a kink": {"50 °C": "no growth of Mo, with solid MoBr2 favoured", "75 to 500 °C": "no growth of Mo, with solid MoO2 favoured", "525 to 575 °C": "self-limited growth, with solid MoO2 favoured", "600 to 650 °C": "self-limited growth"}}, "one_simulated_cycle": {"about": "Cycle 3 of rev-vdW-DF2's simulation at 525 °C, on each nm². Only the largest amounts are given.", "doses": [{"dose": "MoO2Br2", "gases_given_off_less_taken_up": {"MoO2Br2(g)": -0.6, "MoOBr3(g)": 0.35, "MoOBr2(g)": 0.045, "Br(g)": 0.016, "MoO2Br(g)": 0.013, "Br2(g)": 0.0062}, "left_after_its_purge": {"O*": 15}}, {"dose": "H2", "gases_given_off_less_taken_up": {"H2(g)": -0.77, "H2O(g)": 0.77}, "left_after_its_purge": {"O*": 14}}]}, "simulated_window_up_to_400_°C": {"rev-vdW-DF2": "none", "r²SCAN+rVV10": "none", "optB88-vdW": "none", "RPBE": "none", "agreement": "No functional has one.", "rev-vdW-DF2, if every adsorbate crowds every other": "none", "rev-vdW-DF2, if the steps whose tops weren't found have no barrier": "none", "rev-vdW-DF2, if a metal atom can join or leave the film with one halogen, as at a kink": "none"}}